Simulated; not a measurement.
{"formula": "NaScSeS", "space_group": "R3m", "property": "spin–orbit splittings at the band edges", "method": {"name": "r²SCAN with spin–orbit coupling", "program": "dft", "known_error": "In our tests on 11 semiconductors with no atom heavier than tellurium, r²SCAN's split-off energies were typically 5% under the measured ones (in Carrier and Wei, arXiv:cond-mat/0403409), while its gaps are usually too narrow, and its spin splittings have had only one test against measurement (Sakano et al., arXiv:1205.3005)."}, "notes": ["The bands, and so the gap, were made self-consistent with spin–orbit coupling, with no atom moved.", "Coordinates of k are in the reciprocal axes of the conventional cell.", "The remaining notes are on the crystal's structure and ground state.", "The gap in r²SCAN is typically 20 to 30% too narrow, by our tests."], "caution": "Some of these results are doubtful; see the notes after them.", "structure": {"cell": {"a": 3.842, "c": 20.189}, "sites": [["Na", "3a", 0, 0, 0], ["Sc", "3a", 0, 0, 0.493], ["Se", "3a", 0, 0, 0.2365], ["S", "3a", 0, 0, 0.7576]], "relaxed_in": "r²SCAN", "starting_structure": "a calculated one from the Open Quantum Materials Database"}, "values": {"r²SCAN_gap_without_the_coupling_eV": 1.74, "r²SCAN_gap_with_the_coupling_eV": 1.64, "valence_top_at": "Γ", "conduction_bottom_at": "zone-boundary point k = (0, 0.5, 1)", "valence_spin_splitting_meV": 0, "valence_spin_splitting_coefficient_α_eV_Å": "under 0.05", "conduction_spin_splitting_meV": 0, "conduction_spin_splitting_coefficient_α_eV_Å": "under 0.05"}, "ground_state": {"method": "r²SCAN", "program": "dft", "energy_above_hull_meV_per_atom": 7, "magnetic_order": "none"}, "notes_on_the_results": {"notes": ["Without the coupling, the valence edge at Γ has three levels within 514 meV. With it, the second pair of levels there lies 174 meV lower than the first, and the third 657 meV lower. The closest fit to one threefold level has a split-off energy of 303 meV. That doesn't count as a value, since levels so far apart may be unrelated, and fit by chance.", "Without the coupling, the conduction edge isn't a threefold level that lies clear of the other bands, so it gets no split-off energy.", "Spins at the valence edge: the band's two branches lie within 1 meV of each other. Near Γ they have no splitting that is linear in k, or one with a coefficient under 0.05 eV Å.", "Spins at the conduction edge: the band's two branches lie within 1 meV of each other. Near the zone-boundary point k = (0, 0.5, 1) they have no splitting that is linear in k, or one with a coefficient under 0.05 eV Å. The fit gives about 0.032, which is too small to be resolved here."]}, "run_times": {"this_property": ["r²SCAN+SOC single point with band energies (4 atoms, 108 k-points, with a search for the band edges over many further k-points): 5 s on 16 vCPUs (Intel Xeon)."]}}